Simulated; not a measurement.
{"formula": "Pm2O3", "space_group": "C2/m", "property": "relaxed structure and formation energy", "method": {"name": "r²SCAN", "program": "our DFT code", "known_error": "On compounds of trivalent lanthanides with 4f in the core in our tests, it missed measured volumes by 1.5% and five formation enthalpies by 0.1 eV per atom on average. Its competing phases and elements may have used any of our builds. Put on one zero, their energies agreed within 0.13 meV per atom in nine of ten, but about one magnetic run in fifty ended in another state."}, "notes": ["A learned potential took the relaxation's first steps, and DFT finished it. No distortion of lower symmetry was looked for, except any that an order of spins or orbitals brings, so the crystal may be unstable against one.", "The hull is built from a list of measured and predicted phases of these elements, in the same method. Most of those were relaxed by a learned potential and then loosely by DFT, which in a few left the potential's cell as it was.", "The density takes Pm's mass number as 145.", "A label such as Pm1 counts that element's sites, in the structure's order.", "The formation energy is relative to double hcp Pm and O₂ molecules.", "The relaxed crystal is itself among the listed phases, one from the Materials Project.", "Pm is calculated as trivalent, with its 4f electrons held in the core, so their moment and levels are left out. Its PAW file is pslibrary's, regenerated with an added f projector that was set by agreement with VASP.", "Holding 4f in the core leaves false steps in formation energy from one lanthanide to the next. In our tests against measurement, and relative to La₂O₃, the sesquioxides in plain r²SCAN are bound too weakly by 0.4 eV for each Pr, 0.25 for Nd and 0.1 for Sm, and too strongly by up to 0.1 for Tb to Er and 0.2 for Tm. Gd's and Lu's, with 4f in the valence, are 0.15 and 0.2 too weak on that scale. The steps are smaller in alloys. The energy above the hull mostly cancels these steps. A frozen 4f shell overstates the lanthanides' contraction. In our r²SCAN tests against measured cells, insulators' volumes were typically 2% too large with Pr or Nd and 1 to 2% too small with Dy to Tm, against 0.5% too large with Y, La or Lu.", "Promethium has no stable isotope, so this crystal is radioactive.", "The gap in r²SCAN is usually too narrow, but the 4f levels that are left out, above all Pr's and Tb's, can really lie inside a wide gap, and make the real one narrower still."], "structure": {"cell": {"a": 14.33, "b": 3.651, "c": 8.932, "beta": 99.88}, "sites": [["Pm", "4i", 0.1348, 0, 0.4883], ["Pm", "4i", 0.1903, 0, 0.1378], ["Pm", "4i", 0.4662, 0, 0.1883], ["O", "2a", 0, 0, 0], ["O", "4i", 0.0266, 0, 0.6557], ["O", "4i", 0.297, 0, 0.3737], ["O", "4i", 0.3247, 0, 0.0273], ["O", "4i", 0.371, 0, 0.7148]], "relaxed_in": "r²SCAN", "before_relaxation": {"source": "a calculated one from the Open Quantum Materials Database", "space_group": "C2/m", "cell": {"a": 14.274, "b": 3.645, "c": 8.902, "beta": 99.98}, "sites": [["Pm", "4i", 0.1348, 0, 0.4891], ["Pm", "4i", 0.1903, 0, 0.1379], ["Pm", "4i", 0.4665, 0, 0.1881], ["O", "2a", 0, 0, 0], ["O", "4i", 0.026, 0, 0.6557], ["O", "4i", 0.2978, 0, 0.3727], ["O", "4i", 0.3246, 0, 0.0272], ["O", "4i", 0.3703, 0, 0.7142]]}}, "values": {"formation_energy_eV_per_atom": -3.664, "energy_above_hull_meV_per_atom": 11, "band_gap_eV": 4.2, "gap_is_direct": false, "least_direct_gap_eV": 4.32, "density_g_per_cm3": 7.31, "volume_Å3_per_atom": 15.35, "magnetic_order_without_4f_moments": "none", "dimensions_of_bonding": 3, "is_polar": false, "nearest_neighbours_Å": {"Pm–O": 2.28}, "neighbours": {"Pm1 and Pm2": "7 O at 2.31 to 2.79 Å", "Pm3": "7 O (6 at 2.28 to 2.58 and 1 at 3.16 Å)", "O1": "6 Pm (4 at 2.58 and 2 at 2.79 Å)", "O2": "4 Pm (2 at 2.29, 1 at 2.33 and 1 at 2.44 Å)", "O3": "5 Pm (3 at 2.32 to 2.38, 1 at 2.70 and 1 at 3.16 Å)", "O4": "4 Pm (1 at 2.28, 1 at 2.31 and 2 at 2.33 Å)", "O5": "5 Pm (1 at 2.35, 2 at 2.50 and 2 at 2.56 Å)"}, "shortest_distances_of_other_pairs_Å": {"Pm–Pm": 3.36}, "lowest_mixture_of_other_formulas": [{"formula": "Pm7O12", "space_group": "R-3", "share_of_atoms": 0.76, "formation_energy_eV_per_atom": -3.274, "structure_is_by_analogy": true}, {"formula": "PmO", "space_group": "Fm-3m", "share_of_atoms": 0.24, "formation_energy_eV_per_atom": -2.977, "structure_is_by_analogy": true}], "energy_above_that_mixture_meV_per_atom": -462}, "measured": ["Measured: density 7.48 g/cm³ (B-form (monoclinic))."], "notes_on_the_results": {"notes": ["Through their 7 O, Pm1 and Pm2 each share a face with 1 Pm, edges with 9 Pm, and corners with 5 Pm. Through its 7 O, Pm3 shares edges with 12 Pm, and corners with 3 Pm.", "The crystal lies 11 meV per atom above another structure of this formula, one from the Materials Project in space group Ia-3. That structure has a formation energy of −3.675 eV per atom and 16.8 Å³ per atom, and is listed with 40 atoms in its primitive cell. On its own mesh of k-points, that structure's gap is 4.2 eV in r²SCAN. The Materials Project or the COD lists a sample in that space group.", "No moments survive from a start with parallel spins.", "The band gap is indirect, from a point near k = (0, 0.52, 0) to the zone-boundary point k = (1, 0, 0). The least direct gap lies at a point near k = (0.88, 0, −0.06). Here k is in the reciprocal axes of the conventional cell."]}, "run_times": {"relaxation_and_ground_state": ["The learned potential PET-OMat, first guess at the structure, which DFT may not use (15 atoms): 10 s on 4 vCPUs (AMD EPYC).", "Our DFT code, r²SCAN single point, 2 runs (15 atoms): 15 s (60 k-points, spin-polarised) and 17 s (160 k-points) on 4 vCPUs (AMD EPYC).", "Our DFT code, r²SCAN relaxation (15 atoms, 60 k-points, 6 steps): 8 s on 16 vCPUs (AMD EPYC).", "Our DFT code, r²SCAN single point with band energies, 2 runs (15 atoms, 60 k-points): 6 s (bands at 47 k-points) and 12 s (bands at 88 k-points) on 16 vCPUs (AMD EPYC).", "Our DFT code, r²SCAN single point with band energies (15 atoms, 60 k-points, bands at 11 k-points): 10 s on 4 vCPUs (AMD EPYC).", "Together these used 10 vCPU-minutes."]}}